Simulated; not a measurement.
{"material": "amorphous SiO₂/largely crystalline HfO₂ with an oxide layer of 75% Sr and 25% Sc", "family": "dipole layers between amorphous silica and largely crystalline hafnia", "design": {"dopant": "Sc", "codopant": "Sr", "share": 75}, "added_cations_1e14_per_cm2": {"Sc": 1.81, "Sr": 5.44}, "method": "Learned potentials made this structure. NEP89 quenched the two films, and PET-MAD relaxed them, and then, with every mass set to 25 u, melted the middle of the stack at 5000 K, held it at 3200 K for 4.5 ps, cooled it to 1400 K in 9 ps and then to 100 K, and relaxed it. r²SCAN at 500 eV (PAW, Γ point, dipole correction) then relaxed it for up to 12 steps, towards 0.12 eV/Å. Atoms tagged 0 stayed where the potentials put them, and those tagged 2 moved as one body. The undoped stacks' and crystalline oxides' values were calculated beforehand in the DFT code, with the same PAW files. A threshold shift is the vacuum step of a blank, which is the same stack with a layer of HfO₂, less this stack's.", "check_against_measurements": "This method missed its check: for six elements, differences between mean shifts were 0.32 V off, where 0.25 was allowed and predicting no change gives 0.44. That supports a large change's direction, and not its size. The other quantities are unchecked. Measured with Sc alone, in other stacks: −0.05 V for a whole film of its oxide, with fixed charge taken out (Adachi et al., ECS Transactions 11(4), 157, 2007). Measured with Sr alone, in other stacks: the most negative of five caps of unknown dose (Kirsch et al., Applied Physics Letters, 2008), whose shifts were 0.25 to 0.6 V in size (Sivasubramani et al., VLSI Symposium 2007).", "limits": "There is no silicon channel, gate metal or fixed charge, and the layer was put at the interface by hand. The potentials have no explicit long-range electrostatics. PET-MAD's energies favour large dipoles more than r²SCAN's do, so it probably exaggerates differences between layers. The slab's free faces can set its gap. The melt's height is fixed by an assumed volume for each oxide, which the added thickness mostly repeats.", "note": "This is one small glass. Its step scatters from glass to glass by 0.6 to 1.2 V, depending on the layer, so only the mean of many is a prediction. A state's shares are as the DFT code divides it among the atoms, and another division would give other shares.", "zero_of_the_shifts": "The blank only adds HfO₂ to HfO₂, which should shift nothing, yet its vacuum step lies 0.26 ± 0.05 V from that of the stack with no layer, for an unknown cause. So the zero of these shifts is unsure by about that much, and those from the blank were mostly more negative than the measured ones.", "threshold_shift_of_all_cells_V": {"mean": -0.955, "standard_error": 0.077, "cells": 127, "mean_from_the_stack_with_no_layer": -0.691}, "r2SCAN": {"vacuum_step_hafnia_less_silica_eV": 0.261, "slab_gap_eV": 3.579, "highest_filled_state_shares": {"O": 0.94, "Si": 0.0, "Hf": 0.03, "Sr": 0.02, "Sc": 0.02}, "lowest_empty_state_shares": {"O": 0.62, "Si": 0.13, "Hf": 0.01, "Sr": 0.14, "Sc": 0.1}, "threshold_shift_V": -1.887, "largest_force_left_eV_per_angstrom": 0.046, "dopants": {"Sc": {"effective_coordination_number": 4.34, "oxygen_bond_angstrom": 2.027, "share_of_its_oxygens_on_Si": 0.12, "share_of_its_oxygens_on_Hf": 0.75}, "Sr": {"effective_coordination_number": 4.69, "oxygen_bond_angstrom": 2.484, "share_of_its_oxygens_on_Si": 0.5, "share_of_its_oxygens_on_Hf": 0.55}}, "Si_O_Si_bridges": 44, "oxygens_on_one_Si": 8, "O_O_bonds": 0}, "structure_from_the_learned_potentials": {"cell_angstrom": [10.5, 10.5, 29.0], "elements": "O Si O O O O O O O O O O O Si Si Si O O Si Si O O O O Si Si O Si Si O Si O Si O O O O Si O Si Si O O O Si O O O O O Si O O O O O O O Si O Si O Si O O Si Si Si Si O O O O Hf O O O Hf O O O Hf O O Hf O O Hf Hf O O Hf O O O O Hf O O O O Hf Hf O Hf O Hf Hf O Hf O O O Hf O O Hf O O Hf O O O Hf Hf O Hf O O O O Hf Hf O O Hf O O O O O Hf O O O Sr O O Sc O Sc Sr O Sr O O Sr Sr O O Sr", "tags": "10011000111011110011001000001110011011000111110101101001111000011100110012112122211122112221111112212122222121121222112122112111221221122111222111111111111111111", "positions_angstrom": [[9.331, 0.257, 11.504], [8.002, 7.991, 6.127], [7.133, 3.147, 7.498], [7.912, 6.653, 9.613], [1.312, 5.962, 11.048], [8.863, 3.274, 5.59], [6.727, 7.056, 5.74], [1.797, 2.548, 8.576], [1.151, 9.439, 11.381], [5.446, 3.419, 11.798], [2.913, 7.778, 9.924], [3.029, 1.208, 6.662], [0.363, 0.323, 9.343], [9.011, 1.367, 12.602], [1.116, 2.398, 12.021], [2.563, 10.11, 11.924], [7.755, 9.486, 5.465], [6.931, 1.698, 5.241], [5.074, 5.024, 11.62], [6.332, 3.513, 15.356], [6.109, 5.636, 7.873], [7.339, 0.576, 7.601], [0.284, 2.6, 10.641], [2.779, 5.827, 8.478], [5.842, 5.8, 6.286], [6.678, 1.872, 8.368], [9.803, 2.257, 8.045], [6.895, 0.259, 6.042], [4.112, 8.827, 9.591], [2.17, 6.038, 13.759], [1.219, 5.376, 12.622], [10.271, 7.116, 8.258], [10.006, 3.238, 6.727], [5.78, 10.024, 14.371], [6.2, 0.902, 12.116], [5.298, 10.439, 6.044], [6.166, 5.388, 10.485], [6.589, 2.335, 11.456], [10.113, 4.796, 7.173], [2.876, 5.554, 6.878], [8.895, 7.682, 8.916], [6.964, 2.102, 9.91], [1.795, 3.756, 12.557], [3.828, 9.846, 10.858], [10.344, 9.888, 10.566], [10.228, 5.242, 13.211], [8.03, 8.326, 7.711], [3.669, 5.25, 10.859], [1.516, 6.285, 6.294], [0.334, 8.838, 16.191], [6.466, 0.778, 13.723], [4.183, 9.732, 8.21], [8.082, 2.626, 12.131], [0.881, 2.665, 6.078], [4.234, 6.1, 6.155], [9.404, 8.693, 10.063], [2.838, 9.628, 13.404], [2.236, 1.251, 11.918], [2.617, 6.187, 10.06], [3.01, 3.944, 6.685], [10.464, 6.344, 6.834], [6.355, 4.455, 5.47], [4.367, 0.51, 7.248], [5.29, 5.93, 12.896], [8.903, 7.639, 14.461], [6.321, 6.433, 9.284], [2.219, 2.569, 6.997], [7.271, 3.165, 5.885], [0.423, 1.928, 9.162], [5.45, 7.82, 9.504], [9.401, 7.14, 5.828], [5.075, 1.674, 8.15], [7.552, 1.951, 20.105], [9.257, 10.043, 23.331], [3.991, 6.869, 19.985], [0.476, 9.932, 19.892], [5.756, 8.58, 21.938], [9.283, 5.833, 19.499], [2.257, 0.803, 21.751], [2.258, 3.328, 21.94], [7.507, 0.837, 23.707], [7.502, 8.534, 18.355], [4.017, 1.904, 19.944], [9.246, 9.731, 18.088], [7.506, 7.461, 22.228], [4.005, 6.088, 23.699], [6.029, 2.179, 14.376], [4.141, 2.757, 17.93], [2.257, 10.045, 23.333], [4.008, 8.895, 23.759], [9.255, 0.797, 21.748], [5.7, 0.453, 19.729], [7.509, 9.931, 19.863], [7.642, 4.706, 19.853], [7.359, 2.888, 16.449], [7.278, 9.245, 16.433], [7.574, 3.178, 18.457], [4.007, 0.837, 23.703], [2.257, 8.578, 21.94], [5.81, 7.09, 18.09], [5.758, 6.054, 21.746], [2.162, 5.856, 19.575], [4.007, 2.212, 22.232], [9.257, 3.323, 21.943], [5.757, 4.797, 23.328], [7.504, 3.647, 23.758], [4.005, 7.464, 22.23], [0.607, 3.24, 18.263], [7.506, 8.895, 23.755], [3.919, 8.372, 18.325], [2.215, 9.615, 18.121], [0.508, 3.644, 23.758], [7.54, 7.197, 20.062], [5.758, 10.046, 23.331], [9.258, 8.574, 21.94], [0.504, 6.085, 23.708], [9.283, 0.608, 19.622], [5.594, 4.096, 18.65], [9.26, 6.047, 21.747], [2.217, 0.553, 19.644], [2.251, 6.052, 21.749], [4.007, 3.647, 23.758], [2.769, 4.266, 18.514], [0.429, 8.56, 18.342], [0.506, 7.458, 22.233], [2.11, 7.079, 17.978], [5.913, 5.842, 19.609], [5.913, 1.569, 18.074], [0.507, 8.894, 23.759], [7.506, 6.088, 23.699], [4.065, 8.898, 16.33], [2.256, 4.796, 23.331], [7.506, 2.21, 22.233], [0.486, 7.215, 20.038], [7.279, 4.53, 14.548], [0.507, 2.209, 22.232], [5.757, 3.329, 21.937], [9.252, 7.207, 17.99], [9.228, 4.45, 17.89], [5.628, 9.543, 18.26], [5.759, 0.803, 21.751], [9.257, 4.795, 23.332], [0.505, 0.835, 23.703], [0.547, 1.97, 20.112], [2.102, 1.789, 18.024], [4.283, 7.838, 14.125], [0.49, 4.689, 19.707], [10.442, 1.969, 13.151], [5.466, 10.443, 16.424], [9.4, 1.971, 18.11], [8.944, 9.218, 15.444], [2.908, 3.797, 14.889], [3.915, 9.793, 19.925], [7.946, 6.077, 12.93], [4.01, 1.423, 16.329], [4.929, 3.963, 16.023], [0.292, 6.5, 15.558], [9.358, 3.375, 15.261], [8.207, 0.672, 13.876], [0.946, 3.776, 16.287], [2.191, 10.434, 15.84]]}, "structure_after_r2SCAN": {"cell_angstrom": [10.5, 10.5, 29.0], "elements": "O Si O O O O O O O O O O O Si Si Si O O Si Si O O O O Si Si O Si Si O Si O Si O O O O Si O Si Si O O O Si O O O O O Si O O O O O O O Si O Si O Si O O Si Si Si Si O O O O Hf O O O Hf O O O Hf O O Hf O O Hf Hf O O Hf O O O O Hf O O O O Hf Hf O Hf O Hf Hf O Hf O O O Hf O O Hf O O Hf O O O Hf Hf O Hf O O O O Hf Hf O O Hf O O O O O Hf O O O Sr O O Sc O Sc Sr O Sr O O Sr Sr O O Sr", "tags": "10011000111011110011001000001110011011000111110101101001111000011100110012112122211122112221111112212122222121121222112122112111221221122111222111111111111111111", "positions_angstrom": [[9.378, 0.251, 11.445], [8.002, 7.991, 6.127], [7.133, 3.147, 7.498], [7.915, 6.662, 9.623], [1.331, 5.926, 11.012], [8.863, 3.274, 5.59], [6.727, 7.056, 5.74], [1.797, 2.548, 8.576], [1.189, 9.4, 11.334], [5.476, 3.382, 11.794], [2.958, 7.75, 9.932], [3.029, 1.208, 6.662], [0.408, 0.304, 9.297], [9.052, 1.326, 12.574], [1.131, 2.36, 11.984], [2.593, 10.09, 11.884], [7.755, 9.486, 5.465], [6.931, 1.698, 5.241], [5.132, 4.984, 11.572], [6.419, 3.428, 15.232], [6.109, 5.636, 7.873], [7.339, 0.576, 7.601], [0.27, 2.58, 10.622], [2.779, 5.827, 8.478], [5.842, 5.8, 6.286], [6.678, 1.872, 8.368], [9.803, 2.257, 8.045], [6.895, 0.259, 6.042], [4.137, 8.812, 9.584], [2.264, 5.968, 13.671], [1.266, 5.317, 12.578], [10.271, 7.116, 8.258], [10.006, 3.238, 6.727], [5.846, 9.904, 14.233], [6.27, 0.841, 12.024], [5.298, 10.439, 6.044], [6.183, 5.284, 10.388], [6.639, 2.313, 11.451], [10.113, 4.796, 7.173], [2.876, 5.554, 6.878], [8.895, 7.682, 8.916], [6.994, 2.126, 9.891], [1.842, 3.711, 12.471], [3.862, 9.843, 10.828], [10.389, 9.874, 10.529], [10.288, 5.172, 13.18], [8.03, 8.326, 7.711], [3.706, 5.211, 10.839], [1.516, 6.285, 6.294], [0.566, 8.722, 16.083], [6.523, 0.68, 13.633], [4.183, 9.732, 8.21], [8.137, 2.59, 12.103], [0.881, 2.665, 6.078], [4.234, 6.1, 6.155], [9.422, 8.696, 10.038], [2.881, 9.61, 13.354], [2.252, 1.22, 11.842], [2.651, 6.16, 10.066], [3.01, 3.944, 6.685], [10.464, 6.344, 6.834], [6.355, 4.455, 5.47], [4.367, 0.51, 7.248], [5.386, 5.952, 12.789], [9.113, 7.622, 14.395], [6.334, 6.417, 9.283], [2.219, 2.569, 6.997], [7.271, 3.165, 5.885], [0.426, 1.912, 9.153], [5.478, 7.811, 9.496], [9.401, 7.14, 5.828], [5.075, 1.674, 8.15], [7.71, 1.756, 19.946], [9.434, 9.851, 23.17], [4.161, 6.686, 19.812], [0.627, 9.757, 19.742], [5.934, 8.388, 21.776], [9.442, 5.663, 19.34], [2.434, 0.61, 21.59], [2.434, 3.136, 21.778], [7.684, 0.644, 23.546], [7.658, 8.352, 18.188], [4.184, 1.721, 19.779], [9.416, 9.569, 17.88], [7.683, 7.269, 22.066], [4.182, 5.895, 23.538], [6.092, 2.089, 14.266], [4.295, 2.6, 17.796], [2.434, 9.853, 23.171], [4.185, 8.703, 23.598], [9.432, 0.605, 21.587], [5.882, 0.276, 19.578], [7.694, 9.737, 19.692], [7.808, 4.522, 19.706], [7.471, 2.82, 16.3], [7.418, 9.134, 16.286], [7.719, 3.008, 18.317], [4.184, 0.645, 23.541], [2.434, 8.386, 21.779], [5.998, 6.911, 17.922], [5.934, 5.862, 21.585], [2.321, 5.678, 19.416], [4.184, 2.02, 22.071], [9.434, 3.131, 21.782], [5.934, 4.604, 23.167], [7.681, 3.455, 23.596], [4.182, 7.271, 22.068], [0.758, 3.059, 18.116], [7.683, 8.703, 23.593], [4.088, 8.205, 18.201], [2.393, 9.435, 18.012], [0.685, 3.452, 23.596], [7.718, 7.015, 19.888], [5.935, 9.854, 23.17], [9.435, 8.382, 21.778], [0.681, 5.893, 23.546], [9.442, 0.428, 19.457], [5.748, 3.924, 18.518], [9.437, 5.854, 21.585], [2.386, 0.377, 19.502], [2.428, 5.859, 21.588], [4.184, 3.454, 23.596], [2.918, 4.088, 18.363], [0.608, 8.396, 18.215], [0.683, 7.266, 22.072], [2.261, 6.893, 17.809], [6.083, 5.67, 19.453], [6.095, 1.392, 17.917], [0.684, 8.702, 23.598], [7.683, 5.896, 23.538], [4.211, 8.774, 16.219], [2.433, 4.603, 23.169], [7.683, 2.018, 22.072], [0.655, 7.034, 19.876], [7.312, 4.459, 14.388], [0.684, 2.017, 22.07], [5.934, 3.137, 21.776], [9.43, 7.04, 17.809], [9.377, 4.291, 17.727], [5.793, 9.358, 18.132], [5.936, 0.611, 21.589], [9.434, 4.602, 23.17], [0.682, 0.642, 23.542], [0.71, 1.79, 19.942], [2.25, 1.604, 17.865], [4.314, 7.775, 14.041], [0.646, 4.515, 19.539], [10.489, 1.914, 13.126], [5.635, 10.292, 16.316], [9.541, 1.803, 17.947], [9.167, 9.164, 15.443], [3.05, 3.679, 14.758], [4.091, 9.611, 19.794], [8.027, 6.142, 12.942], [4.198, 1.306, 16.187], [5.031, 3.876, 15.917], [0.465, 6.422, 15.503], [9.45, 3.424, 15.173], [8.254, 0.592, 13.811], [1.102, 3.591, 16.135], [2.341, 10.377, 15.784]]}, "run_times": ["melt and quench of 2 cells with the learned potential PET-MAD, 64 runs (161 atoms): 1,983 to 5,101 s each on 4 vCPUs (AMD EPYC, Intel Xeon).", "r²SCAN relaxation, 127 runs (161 atoms): 94 to 748 s each on 16 vCPUs (AMD EPYC, Intel Xeon).", "HSE06 single point, 4 runs (161 atoms): 388 to 964 s each on 16 vCPUs (AMD EPYC, Intel Xeon)."]}